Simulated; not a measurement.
{"formula": "KCuTiTeSeS", "space_group": "P2_1/m", "property": "Bader charges", "method": {"name": "r²SCAN, with Bader's analysis of the density", "program": "our DFT code", "known_error": "In our tests on over 100 crystals, our DFT code's and VASP's mean charges of an element differed by 0.01 e in the median, and by about 0.3 e at most, in perchlorates, where our DFT code's match a calculation with all the electrons."}, "notes": ["A Bader charge is not an oxidation state: in a salt it's usually smaller, and in an alloy it also counts how the atoms share the space.", "Our own script averages the atoms' charges, and gives any maximum of the density on a bond between two like atoms of a non-metal or metalloid to those atoms.", "The values leave out spin–orbit coupling.", "The remaining notes are on the crystal's structure and ground state.", "r²SCAN puts Cu's and Ag's filled d levels too high, so such a compound's gap is typically 0.6 to 1.1 eV too narrow, and can close."], "values": {"mean_charges_e": {"K": 0.81, "Cu": 0.31, "Ti": 1.72, "Te": -0.79, "Se": -0.92, "S": -1.14}, "mean_basin_volumes_Å3": {"K": 21.6, "Cu": 13.6, "Ti": 9.9, "Te": 38.0, "Se": 31.6, "S": 26.9}}, "structure": {"cell": {"a": 8.39, "b": 3.812, "c": 9.644, "beta": 113.4}, "sites": [["K", "2e", 0.2102, 0.25, 0.2106], ["Cu", "2e", 0.4185, 0.25, 0.9011], ["Ti", "2e", 0.825, 0.25, 0.346], ["Te", "2e", 0.4078, 0.25, 0.6333], ["Se", "2e", 0.7427, 0.25, 0.0628], ["S", "2e", 0.9765, 0.25, 0.6291]], "relaxed_in": "r²SCAN", "starting_structure": "a calculated one from the Open Quantum Materials Database"}, "ground_state": {"method": "r²SCAN", "program": "our DFT code", "energy_above_hull_meV_per_atom": 32, "magnetic_order": "none"}, "run_times": {"this_property": ["Our DFT code, r²SCAN single point with Bader charges (12 atoms, 140 k-points): 48 s on 4 vCPUs (Intel Xeon)."]}}